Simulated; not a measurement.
{"material": "amorphous SiO₂/largely crystalline HfO₂ with an oxide layer of 75% Ca and 25% P", "family": "dipole layers between amorphous silica and largely crystalline hafnia", "design": {"dopant": "P", "codopant": "Ca", "share": 75}, "added_cations_1e14_per_cm2": {"Ca": 5.44, "P": 1.81}, "method": "Learned potentials made this structure. NEP89 quenched the two films, and PET-MAD relaxed them, and then, with every mass set to 25 u, melted the middle of the stack at 5000 K, held it at 3200 K for 4.5 ps, cooled it to 1400 K in 9 ps and then to 100 K, and relaxed it. r²SCAN at 500 eV (PAW, Γ point, dipole correction) then relaxed it for up to 12 steps, towards 0.12 eV/Å. Atoms tagged 0 stayed where the potentials put them, and those tagged 2 moved as one body. The undoped stacks' and crystalline oxides' values were calculated beforehand in the DFT code, with the same PAW files. A threshold shift is the vacuum step of a blank, which is the same stack with a layer of HfO₂, less this stack's. In trials with P alone, no chain of bonds joined the silica to the hafnia in 3 of 16 cells. The shift of such a cell is that of two separate faces with the oxide between them, and not of a bonded gate stack.", "check_against_measurements": "This method missed its check: for six elements, differences between mean shifts were 0.32 V off, where 0.25 was allowed and predicting no change gives 0.44. That supports a large change's direction, and not its size. The other quantities are unchecked. No measured shift was compared for Ca. No measured shift was compared for P.", "limits": "There is no silicon channel, gate metal or fixed charge, and the layer was put at the interface by hand. The potentials have no explicit long-range electrostatics. PET-MAD's energies favour large dipoles more than r²SCAN's do, so it probably exaggerates differences between layers. The slab's free faces can set its gap. The melt's height is fixed by an assumed volume for each oxide, which the added thickness mostly repeats.", "note": "This is one small glass. Its step scatters from glass to glass by 0.6 to 1.2 V, depending on the layer, so only the mean of many is a prediction. A state's shares are as the DFT code divides it among the atoms, and another division would give other shares.", "zero_of_the_shifts": "The blank only adds HfO₂ to HfO₂, which should shift nothing, yet its vacuum step lies 0.26 ± 0.05 V from that of the stack with no layer, for an unknown cause. So the zero of these shifts is unsure by about that much, and those from the blank were mostly more negative than the measured ones.", "threshold_shift_of_all_cells_V": {"mean": -0.69, "standard_error": 0.088, "cells": 128, "mean_from_the_stack_with_no_layer": -0.425}, "r2SCAN": {"vacuum_step_hafnia_less_silica_eV": 0.488, "slab_gap_eV": 3.701, "highest_filled_state_shares": {"O": 0.94, "Si": 0.0, "Hf": 0.04, "Ca": 0.02, "P": 0.0}, "lowest_empty_state_shares": {"O": 0.72, "Si": 0.24, "Hf": 0.01, "Ca": 0.03, "P": 0.0}, "threshold_shift_V": -2.317, "largest_force_left_eV_per_angstrom": 0.361, "dopants": {"Ca": {"effective_coordination_number": 5.23, "oxygen_bond_angstrom": 2.353, "share_of_its_oxygens_on_Si": 0.28, "share_of_its_oxygens_on_Hf": 0.68}, "P": {"effective_coordination_number": 3.88, "oxygen_bond_angstrom": 1.539, "share_of_its_oxygens_on_Si": 0.25, "share_of_its_oxygens_on_Hf": 0.38}}, "Si_O_Si_bridges": 44, "oxygens_on_one_Si": 8, "O_O_bonds": 0}, "structure_from_the_learned_potentials": {"cell_angstrom": [10.5, 10.5, 29.0], "elements": "O O Si O O Si O O O O Si Si O Si O O Si Si Si O Si O O O Si Si O O O O Si Si O O O O Si O O O O O Si O Si Si O Si O O O O Si O O O O O O O O Si O Si Si Si O O Si O O O O O Hf O O O O O O Hf Hf Hf Hf O Hf Hf O O O O O O O Hf O Hf O O O O O O Hf O Hf Hf O O Hf O Hf O O O O O Hf Hf Hf O O Hf O O O Hf O O O Hf Hf O O Hf O O O O Hf Hf O O Ca O O O Ca O O O Ca O P Ca O Ca P O O Ca O", "tags": "1001110011011110011100101001010001101000000101000011000101100111111101012112212121111221111122222121122112221122212211111111222211122122121122221111111111111111111", "positions_angstrom": [[8.723, 7.705, 11.69], [4.109, 6.675, 7.461], [1.584, 4.051, 7.984], [9.112, 10.362, 12.015], [6.444, 6.275, 11.489], [1.618, 4.445, 11.149], [2.352, 7.379, 5.707], [8.678, 5.124, 7.601], [3.618, 2.204, 9.945], [8.847, 3.355, 9.717], [1.629, 8.667, 6.428], [7.949, 6.368, 12.191], [3.683, 7.192, 12.914], [1.526, 9.004, 9.598], [6.779, 0.942, 11.364], [1.655, 8.47, 8.054], [7.398, 9.168, 8.517], [2.976, 6.943, 11.525], [8.031, 0.992, 12.381], [3.171, 3.155, 15.441], [3.836, 0.393, 6.286], [2.869, 3.189, 7.516], [4.02, 6.162, 10.499], [0.127, 3.354, 7.82], [3.98, 4.375, 16.081], [7.943, 5.652, 6.237], [7.91, 9.407, 5.417], [0.003, 8.999, 10.158], [6.96, 10.434, 7.597], [2.455, 8.205, 10.636], [5.672, 6.67, 7.88], [6.789, 10.482, 5.976], [5.194, 10.15, 5.736], [2.063, 0.048, 9.59], [5.442, 9.854, 12.95], [5.534, 3.272, 6.642], [9.126, 9.099, 10.98], [0.074, 8.82, 5.94], [6.182, 8.06, 8.576], [6.534, 6.389, 6.549], [7.602, 4.289, 5.364], [2.514, 9.981, 6.034], [3.943, 3.288, 6.286], [4.576, 10.351, 10.407], [9.007, 8.393, 6.143], [5.295, 0.434, 11.721], [3.984, 0.674, 7.891], [2.973, 6.073, 6.455], [8.116, 2.613, 7.267], [3.692, 1.853, 5.532], [0.304, 3.619, 11.6], [1.757, 4.354, 9.561], [9.042, 3.619, 8.115], [3.614, 4.779, 5.632], [7.008, 1.477, 5.331], [5.442, 4.877, 15.602], [8.846, 6.849, 5.59], [2.85, 3.727, 11.934], [8.712, 5.069, 11.657], [8.65, 8.45, 7.741], [5.913, 5.393, 8.848], [3.538, 0.678, 9.424], [8.615, 2.49, 12.302], [9.222, 3.61, 11.276], [4.089, 2.931, 11.308], [5.461, 5.453, 10.446], [7.782, 6.355, 13.79], [5.34, 3.926, 11.014], [7.038, 2.917, 6.101], [7.905, 9.493, 9.981], [1.665, 5.462, 7.206], [4.512, 1.73, 12.321], [0.455, 6.057, 23.662], [9.045, 4.567, 17.948], [2.564, 4.335, 19.475], [8.095, 7.798, 21.653], [5.374, 0.803, 21.848], [5.275, 0.277, 15.305], [8.139, 2.546, 23.608], [4.011, 9.49, 19.949], [0.449, 2.557, 23.667], [2.1, 7.418, 16.307], [2.641, 7.786, 19.567], [10.418, 6.058, 18.308], [5.3, 9.581, 18.354], [0.448, 9.56, 23.669], [6.847, 4.298, 23.235], [7.786, 7.787, 19.493], [6.578, 3.886, 17.877], [3.962, 4.078, 17.763], [3.679, 7.982, 17.718], [9.26, 6.079, 20.015], [8.095, 4.295, 21.65], [8.139, 9.543, 23.614], [5.374, 4.303, 21.845], [1.597, 7.808, 23.24], [0.124, 0.805, 21.851], [2.526, 0.845, 19.498], [2.845, 7.814, 21.653], [3.97, 2.601, 19.992], [10.462, 9.449, 16.18], [8.095, 0.794, 21.655], [5.374, 7.806, 21.847], [6.682, 2.499, 19.973], [5.323, 2.446, 18.502], [0.122, 7.807, 21.853], [4.259, 2.553, 22.134], [6.845, 7.798, 23.238], [1.46, 9.602, 19.719], [6.808, 8.82, 14.746], [1.595, 0.808, 23.243], [8.144, 6.042, 23.608], [9.51, 2.552, 22.137], [3.909, 6.07, 19.902], [5.698, 2.551, 23.662], [2.89, 9.559, 23.613], [9.958, 2.891, 16.204], [9.232, 2.604, 19.877], [7.809, 4.312, 19.553], [10.446, 9.638, 18.293], [10.439, 2.511, 18.108], [2.211, 9.078, 15.198], [9.186, 0.767, 18.061], [7.862, 0.788, 19.578], [2.846, 4.306, 21.649], [2.896, 6.058, 23.603], [2.893, 2.561, 23.611], [9.512, 6.052, 22.136], [1.192, 7.82, 18.041], [0.354, 6.382, 16.082], [1.218, 0.844, 17.842], [9.508, 9.554, 22.14], [6.844, 0.798, 23.24], [6.437, 0.797, 18.027], [5.702, 6.051, 23.659], [4.262, 6.054, 22.131], [6.686, 9.559, 19.847], [0.124, 4.302, 21.851], [1.424, 6.038, 19.731], [9.227, 9.543, 19.98], [1.6, 4.305, 23.237], [4.258, 9.555, 22.138], [5.697, 9.551, 23.666], [2.845, 0.812, 21.656], [7.905, 3.798, 16.095], [9.168, 7.801, 17.974], [6.43, 8.023, 17.862], [7.377, 0.675, 13.899], [8.977, 7.844, 15.271], [3.923, 0.828, 17.972], [0.041, 8.83, 13.849], [1.632, 5.973, 11.654], [5.486, 6.728, 14.038], [1.474, 2.585, 19.675], [6.215, 10.144, 14.324], [5.302, 6.087, 18.028], [6.773, 6.033, 19.648], [3.042, 0.927, 15.752], [0.758, 9.71, 14.838], [1.171, 4.336, 17.871], [3.067, 5.745, 15.886], [1.069, 4.197, 15.482], [1.069, 0.65, 14.572]]}, "structure_after_r2SCAN": {"cell_angstrom": [10.5, 10.5, 29.0], "elements": "O O Si O O Si O O O O Si Si O Si O O Si Si Si O Si O O O Si Si O O O O Si Si O O O O Si O O O O O Si O Si Si O Si O O O O Si O O O O O O O O Si O Si Si Si O O Si O O O O O Hf O O O O O O Hf Hf Hf Hf O Hf Hf O O O O O O O Hf O Hf O O O O O O Hf O Hf Hf O O Hf O Hf O O O O O Hf Hf Hf O O Hf O O O Hf O O O Hf Hf O O Hf O O O O Hf Hf O O Ca O O O Ca O O O Ca O P Ca O Ca P O O Ca O", "tags": "1001110011011110011100101001010001101000000101000011000101100111111101012112212121111221111122222121122112221122212211111111222211122122121122221111111111111111111", "positions_angstrom": [[8.795, 7.862, 11.728], [4.109, 6.675, 7.461], [1.584, 4.051, 7.984], [9.147, 10.61, 11.824], [6.566, 6.32, 11.426], [1.656, 4.492, 11.121], [2.352, 7.379, 5.707], [8.678, 5.124, 7.601], [3.652, 2.251, 9.93], [8.864, 3.279, 9.686], [1.629, 8.667, 6.428], [8.123, 6.42, 12.038], [3.528, 7.507, 12.968], [1.514, 9.07, 9.564], [6.788, 1.131, 11.191], [1.655, 8.47, 8.054], [7.398, 9.168, 8.517], [2.944, 7.068, 11.559], [8.036, 1.19, 12.222], [3.296, 3.521, 14.668], [3.836, 0.393, 6.286], [2.869, 3.189, 7.516], [4.105, 6.258, 10.677], [0.127, 3.354, 7.82], [4.301, 4.584, 15.288], [7.943, 5.652, 6.237], [7.91, 9.407, 5.417], [-0.022, 9.08, 10.034], [6.96, 10.434, 7.597], [2.435, 8.212, 10.546], [5.672, 6.67, 7.88], [6.789, 10.482, 5.976], [5.194, 10.15, 5.736], [2.053, 0.108, 9.567], [5.573, 9.843, 12.696], [5.534, 3.272, 6.642], [9.18, 9.236, 10.953], [0.074, 8.82, 5.94], [6.182, 8.06, 8.576], [6.534, 6.389, 6.549], [7.602, 4.289, 5.364], [2.514, 9.981, 6.034], [3.943, 3.288, 6.286], [4.595, 10.382, 10.325], [9.007, 8.393, 6.143], [5.355, 0.506, 11.588], [3.984, 0.674, 7.891], [2.973, 6.073, 6.455], [8.116, 2.613, 7.267], [3.692, 1.853, 5.532], [0.344, 3.67, 11.571], [1.786, 4.438, 9.537], [9.042, 3.619, 8.115], [3.614, 4.779, 5.632], [7.008, 1.477, 5.331], [5.757, 4.695, 14.608], [8.846, 6.849, 5.59], [2.879, 3.77, 11.885], [8.901, 5.257, 11.265], [8.65, 8.45, 7.741], [5.913, 5.393, 8.848], [3.53, 0.727, 9.414], [8.55, 2.722, 12.263], [9.281, 3.703, 11.188], [4.125, 2.96, 11.307], [5.505, 5.489, 10.461], [8.09, 6.197, 13.614], [5.368, 3.968, 11.016], [7.038, 2.917, 6.101], [7.887, 9.494, 9.982], [1.665, 5.462, 7.206], [4.538, 1.734, 12.296], [0.81, 6.514, 22.725], [9.413, 5.057, 16.992], [2.9, 4.758, 18.581], [8.45, 8.255, 20.716], [5.73, 1.26, 20.911], [5.506, -0.103, 15.123], [8.495, 3.003, 22.671], [4.359, 9.941, 18.994], [0.805, 3.014, 22.73], [2.614, 7.807, 15.297], [2.993, 8.256, 18.606], [10.824, 6.506, 17.374], [5.657, 10.025, 17.376], [0.803, 10.017, 22.732], [7.202, 4.755, 22.298], [8.15, 8.242, 18.56], [6.907, 4.414, 17.028], [4.312, 4.396, 16.939], [4.065, 8.399, 16.783], [9.647, 6.541, 19.068], [8.45, 4.752, 20.713], [8.494, 10.0, 22.677], [5.729, 4.76, 20.908], [1.952, 8.265, 22.302], [0.48, 1.262, 20.914], [2.892, 1.288, 18.585], [3.2, 8.271, 20.716], [4.316, 3.034, 19.102], [10.593, 9.995, 15.174], [8.45, 1.252, 20.718], [5.729, 8.263, 20.91], [7.07, 2.954, 19.088], [5.718, 2.895, 17.65], [0.478, 8.264, 20.916], [4.614, 3.01, 21.197], [7.201, 8.255, 22.301], [1.804, 10.042, 18.753], [7.184, 8.724, 14.139], [1.95, 1.265, 22.306], [8.499, 6.499, 22.671], [9.866, 3.009, 21.2], [4.252, 6.508, 18.99], [6.053, 3.008, 22.725], [3.246, 10.016, 22.676], [10.27, 3.317, 15.28], [9.599, 3.085, 18.93], [8.198, 4.795, 18.625], [10.8, 10.067, 17.328], [10.78, 2.961, 17.175], [2.459, 9.638, 14.477], [9.567, 1.216, 17.151], [8.224, 1.234, 18.646], [3.201, 4.763, 20.712], [3.251, 6.515, 22.666], [3.248, 3.018, 22.674], [9.868, 6.509, 21.199], [1.589, 8.28, 17.005], [0.874, 6.789, 15.114], [1.588, 1.282, 16.869], [9.864, 10.012, 21.203], [7.199, 1.255, 22.303], [6.819, 1.282, 17.096], [6.057, 6.508, 22.722], [4.618, 6.512, 21.194], [7.059, 10.026, 18.883], [0.48, 4.76, 20.914], [1.793, 6.51, 18.787], [9.6, 9.969, 19.019], [1.955, 4.762, 22.3], [4.613, 10.012, 21.201], [6.052, 10.008, 22.729], [3.2, 1.269, 20.719], [8.178, 4.287, 15.161], [9.547, 8.227, 16.996], [6.78, 8.416, 16.988], [7.413, 0.753, 13.696], [9.452, 8.079, 14.572], [4.278, 1.318, 17.088], [0.499, 9.067, 12.966], [1.678, 5.995, 11.722], [5.633, 6.776, 13.681], [1.816, 3.01, 18.739], [6.45, 10.025, 14.017], [5.624, 6.502, 17.246], [7.148, 6.501, 18.802], [3.154, 1.324, 15.023], [1.026, 10.124, 13.918], [1.536, 4.774, 16.948], [3.776, 6.144, 15.19], [1.328, 4.61, 14.54], [1.303, 1.026, 13.48]]}, "run_times": ["melt and quench of 2 cells with the learned potential PET-MAD, 64 runs (163 atoms): 2,156 to 5,299 s each on 4 vCPUs (AMD EPYC, Intel Xeon).", "r²SCAN relaxation, 128 runs (163 atoms): 114 to 1,486 s each on 16 vCPUs (AMD EPYC, Intel Xeon).", "HSE06 single point, 4 runs (163 atoms): 415 to 686 s each on 16 vCPUs (AMD EPYC, Intel Xeon)."]}